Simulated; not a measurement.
{"material": "amorphous Ge₃₆Te₆₄", "nominal_atomic_percent": {"Ge": 36.0, "Te": 64.0}, "how_its_cells_were_made": "A learned potential (a NEP) cooled 6 melts of about 100 atoms (starting temperature 1200 K) at 0.7 to 2.1 K/ps, under 0.3 GPa, and another, PET-MAD, annealed them. VASP, in r²SCAN+rVV10 without spin, then relaxed each glass's atoms and volume at 0 K. The melts were cooled under a load, which was chosen to bring six trial glasses near their measured densities. So fast a quench leaves more disorder than a real glass has, and the composition may really crystallise or unmix.", "cell": "Number 5 of 6. One cell's values scatter about the glass's.", "atoms_in_the_cell": {"Ge": 36, "Te": 64}, "structure": {"method": "A learned potential's quench, last relaxed in r²SCAN+rVV10 by our DFT code.", "cubic_cell_side_angstrom": 14.876, "positions_angstrom": {"Ge": [[3.17, 3.29, 12.76], [4.61, 14.84, 12.18], [10.73, 14.06, 12.43], [12.73, 2.07, 3.52], [9.39, 8.62, 13.48], [3.98, 9.19, 3.66], [3.31, 5.76, 4.95], [2.15, 7.3, 12.83], [1.47, 2.64, 3.62], [1.45, 9.4, 9.76], [9.89, 3.07, 5.03], [3.99, 5.08, 0.73], [6.43, 14.62, 8.31], [1.66, 2.54, 9.85], [10.24, 3.01, 11.77], [7.05, 5.61, 5.79], [12.42, 11.55, 6.01], [8.75, 0.6, 5.12], [14.05, 8.6, 4.74], [13.99, 5.29, 4.47], [8.44, 9.34, 10.12], [6.29, 7.13, 12.59], [4.76, 7.95, 9.04], [12.01, 8.84, 3.44], [12.78, 13.23, 9.82], [4.42, 12.28, 1.76], [10.62, 5.62, 11.72], [5.19, 12.93, 5.31], [13.65, 0.74, 10.09], [10.74, 7.02, 6.36], [14.32, 4.88, 11.8], [4.15, 12.08, 9.32], [7.03, 0.9, 1.99], [10.47, 14.76, 1.08], [13.47, 14.65, 3.84], [2.04, 12.8, 13.46]], "Te": [[12.68, 12.36, 12.31], [1.22, 0.07, 4.14], [7.21, 6.95, 9.99], [11.56, 1.43, 13.46], [6.42, 13.15, 10.47], [8.84, 12.97, 13.94], [12.44, 5.29, 13.66], [0.07, 2.15, 11.97], [13.44, 7.02, 6.81], [12.17, 10.33, 8.36], [7.66, 7.13, 2.28], [7.24, 4.16, 3.58], [7.77, 2.14, 11.32], [12.8, 8.86, 0.98], [0.63, 7.31, 3.1], [1.54, 5.33, 14.61], [3.35, 1.29, 14.72], [7.18, 0.28, 14.28], [10.78, 8.68, 11.29], [10.53, 2.49, 2.28], [2.08, 8.12, 7.43], [1.71, 5.14, 9.22], [12.67, 4.89, 9.61], [2.31, 9.18, 14.83], [2.34, 13.74, 11.06], [6.42, 1.98, 5.27], [1.05, 14.63, 0.1], [7.76, 13.28, 6.42], [9.63, 9.17, 7.48], [10.63, 10.88, 4.22], [7.47, 2.16, 8.57], [10.45, 10.2, 0.39], [14.79, 11.02, 5.1], [2.22, 11.09, 2.42], [4.55, 12.27, 14.02], [0.4, 1.13, 8.08], [12.76, 13.4, 1.72], [8.54, 6.13, 13.91], [4.89, 5.07, 7.12], [5.84, 10.27, 7.56], [14.43, 3.38, 2.02], [9.26, 5.04, 7.3], [3.89, 3.59, 3.01], [12.3, 14.14, 6.19], [1.27, 4.11, 5.84], [7.01, 8.07, 4.88], [11.47, 2.26, 9.46], [7.13, 9.75, 12.86], [4.74, 14.59, 3.05], [4.1, 14.68, 7.2], [8.61, 13.85, 2.94], [6.16, 10.73, 2.93], [4.19, 2.14, 10.36], [0.06, 11.53, 9.12], [3.38, 10.46, 6.28], [14.86, 7.81, 11.35], [12.44, 3.03, 5.92], [5.05, 7.48, 1.13], [0.47, 10.76, 13.57], [3.84, 9.82, 10.98], [10.15, 14.21, 9.89], [10.69, 6.61, 3.73], [5.58, 3.77, 13.96], [3.7, 5.93, 11.01]]}}, "density": {"method": "The volume that VASP's r²SCAN+rVV10 gave after the learned potential's quench.", "known_error": "It was about 4% under the measured density in 32 chalcogenide glasses and films.", "g_per_cm3": 5.44}, "thermal_conductivity": {"method": "Calculated by the harmonic theory of Allen and Feldman, in r²SCAN+rVV10 without spin, by our plane-wave PAW DFT code. That relaxed the cell's atoms again at its volume, to 0.003 eV/Å, and found its force constants by perturbation theory, at 300 eV and Γ. They were interpolated to 4×4×4 wavevectors. The long-ranged forces of the Born charges are left out in this cell, where the filled and empty levels at that k-point, which may be a defect's, lie within 0.5 eV, and the levels there are smeared by 0.05 eV. A mode's diffusivity sums its couplings to the others by the heat flux, and we gave that sum's delta function a Gaussian's standard deviation of 0.29 meV, which is four spacings of the lower half of the modes. The modes have Bose–Einstein statistics, and the structure is frozen at every temperature. Anharmonicity, the long free paths of sound waves, any electrons' heat and a film's interfaces are left out.", "known_error": "It usually reads low, and it failed its check on changes. For about 35 chalcogenide glasses and films at room temperature, it gave a median of about 0.75 of the measured value, and 0.6 to 1.15 for eight in ten. Most bulk selenides read about 0.7, as did Ge₂Sb₂Te₅, the best-measured film, while one laboratory's films and two Te-rich glasses mostly read high. It followed the changes among bulk Ge–Ga–Se glasses, but among like tellurides it did worse than assuming none. Other temperatures are unchecked, and many such glasses soften or crystallise below 600 K.", "at_300_k_w_per_m_k": 0.135, "along_x_y_and_z_at_300_k_w_per_m_k": [0.129, 0.147, 0.129], "by_temperature_w_per_m_k": {"100 K": 0.127, "150 K": 0.132, "200 K": 0.134, "250 K": 0.135, "300 K": 0.135, "400 K": 0.136, "500 K": 0.136, "600 K": 0.136}}, "notes_on_the_results": {"remarks": ["2 of the 6 melts showed Bragg peaks at first, and ended amorphous only when cooled again, faster."]}, "run_times": ["r²SCAN+rVV10 relaxation, perturbation theory and Allen–Feldman sums in our DFT code (100 atoms): 2,624 s on 16 vCPUs (AMD EPYC)."]}